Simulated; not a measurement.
{"formula": "CaPtAl4", "space_group": "Cmcm", "property": "Bader charges", "method": {"name": "r²SCAN, with Bader's analysis of the density", "program": "our DFT code", "known_error": "In our tests on over 100 crystals, our DFT code's and VASP's mean charges of an element differed by 0.01 e in the median, and by about 0.3 e at most, in perchlorates, where our DFT code's match a calculation with all the electrons."}, "notes": ["Sites are numbered by element in the order of the structure's list, and are given only where an element's atoms differ by 0.05 e or more.", "A Bader charge is not an oxidation state: in a salt it's usually smaller, and in an alloy it also counts how the atoms share the space.", "Our own script averages the atoms' charges, and gives any maximum of the density on a bond between two like atoms of a non-metal or metalloid to those atoms.", "Electrons between the atoms, as in an electride, count as an atom's unless the density has a maximum there.", "The values leave out spin–orbit coupling."], "values": {"mean_charges_e": {"Ca": 1.32, "Pt": -4.23, "Al": 0.73}, "charges_of_unlike_sites_e": {"Al1": -0.45, "Al2": 0.45, "Al3": 1.45}, "mean_basin_volumes_Å3": {"Ca": 13.5, "Pt": 37.1, "Al": 15.4}}, "structure": {"cell": {"a": 4.191, "b": 15.742, "c": 6.807}, "sites": [["Ca", "4c", 0, 0.3778, 0.25], ["Pt", "4c", 0, 0.7244, 0.25], ["Al", "4a", 0, 0, 0], ["Al", "4c", 0, 0.5694, 0.25], ["Al", "8f", 0, 0.1848, 0.0525]], "relaxed_in": "r²SCAN", "starting_structure": "a calculated one from the Open Quantum Materials Database"}, "ground_state": {"method": "r²SCAN", "program": "our DFT code", "energy_above_hull_meV_per_atom": 71, "magnetic_order": "none"}, "run_times": {"this_property": ["Our DFT code, r²SCAN single point with Bader charges (12 atoms, 384 k-points): 35 s on 4 vCPUs (AMD EPYC)."]}}